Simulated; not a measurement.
{"formula": "ZrB12", "space_group": "Fm-3m", "property": "relaxed structure and ground state", "method": {"name": "BEEF-vdW", "program": "VASP 6.6.1", "in_general": "The crystal is relaxed with density functional theory in VASP, a plane-wave PAW code, using BEEF-vdW, a nonlocal van der Waals functional that was trained on molecules, solids and surfaces, with spin. DFT starts from a learned potential's guess (PET-MAD or PET-OMat) where that lies near the starting structure, and from the starting structure too where the guess goes far. A few collinear magnetic orders are tried wherever a moment survives, and the relaxation keeps the starting symmetry unless such an order lowers it. All this is at 0 K, for perfectly ordered crystals, without zero-point energy, spin–orbit coupling or a Hubbard U. VASP gives the energies, forces and stresses, and our own optimiser moves the atoms and the cell, with the stress corrected for the finite cutoff."}, "values": {"volume_Å3_per_atom": 7.8, "density_g_per_cm3": 3.62, "formation_energy_eV_per_atom": -0.225, "band_gap_eV": 0.0, "magnetic_order": "none"}, "structure": {"cell": {"a": 7.402}, "sites": [["Zr", "4a", 0, 0, 0], ["B", "48i", 0.5, 0.1697, 0.1697]], "relaxed_in": "BEEF-vdW", "starting_structure": "a measured one from the Crystallography Open Database", "before_relaxation": {"space_group": "Fm-3m", "cell": {"a": 7.408}, "sites": [["Zr", "4a", 0, 0, 0], ["B", "48i", 0.5, 0.1698, 0.1698]]}}, "measured": ["Measured at 293 K: a = 7.408 Å (Zeitschrift für Kristallographie - New Crystal Structures 217, 301, 2002; COD 8100741). The relaxed volume is 0.2% smaller. In the measured cell, the relaxed fractional coordinates put every atom within 0.01 Å of its measured place."], "notes_on_the_results": {"notes": ["Relaxed ZrB₁₂: space group Fm-3m, 13 atoms in the primitive cell, 7.80 Å³ per atom, 3.62 g/cm³", "Neighbours: Zr has 24 B at 2.75 Å. B has 5 B (1 at 1.68 and 4 at 1.78 Å) and 2 Zr at 2.75 Å.", "Formation energy: −0.225 eV per atom, from hcp Zr (space group P6_3/mmc) and α-rhombohedral B (space group R-3m).", "Magnetism: no moments survive from a start with parallel spins.", "Band gap (BEEF-vdW): none, so it is a metal. The density of states at the Fermi level, averaged over about 0.1 eV, is 0.10 per eV per atom."]}, "run_times": {"this_calculation": ["VASP, BEEF-vdW single point, 2 runs (13 atoms): 25 s (4×4×4 k-mesh, spin-polarised, light settings) and 34 s (432 k-points) on 16 vCPUs (Intel Xeon).", "The learned potential PET-OMat, finite-difference Hessian to precondition DFT's relaxation (13 atoms): 10 s on 4 vCPUs (AMD EPYC).", "VASP, BEEF-vdW relaxation (13 atoms, 6×6×6 k-mesh, 4 steps): 1.9 min on 16 vCPUs (AMD EPYC).", "VASP, BEEF-vdW single point with band energies (13 atoms, 432 k-points, bands at 45 k-points): 42 s on 16 vCPUs (Intel Xeon).", "Together these used 58 vCPU-minutes."]}}